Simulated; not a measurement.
{"formula": "Mg3HgSe4", "space_group": "Pmn2_1", "property": "point defect", "of": {"defect": "Mg on Hg's site"}, "method": {"name": "r²SCAN+rVV10 supercell at one k-point, searched from several starting structures in PBEsol, corrected for its size, and set against HSE06's band edges", "program": "VASP 6.6.1, with our DFT code for the band edges and the permittivity, and pydefect 0.10.1 for the correction", "known_error": "This sort of defect wasn't checked systematically, but donors' levels deeper than 0.1 eV were 0.4 eV from measured ones on average, and anion vacancies' 0.6 eV; formation energies were 0.5 eV off for Schottky and Frenkel pairs, nearly all in halides, and a like calculation of neutral oxygen vacancies was 0.8 eV off."}, "notes": ["Charges from +2 to −2 were calculated, in a supercell of 48 atoms whose images lie 10.1 Å apart. There, at one mean-value k-point, away from Γ, VASP relaxed 13 defect structures with PBEsol, and then, with r²SCAN+rVV10, the best at each charge that the defect held. A relaxation stops, often at its first step in the second functional, once it is predicted to gain under 4 meV more in the first or 8 meV in the second, and that gain is counted. One that runs out of steps may have up to 50 meV left. The size correction (after Kumagai and Oba) uses a static permittivity of 8.5 to 9.2 by axis.", "An electron that might trap itself beside it wasn't sought. Only the nearest neighbours are listed, so longer bonds may be left out.", "The remaining notes are on the crystal's structure and ground state.", "The gap in r²SCAN+rVV10 is typically 20 to 30% too narrow, by our tests."], "caution": "Some of these results are doubtful; see the notes after them.", "structure": {"cell": {"a": 8.466, "b": 7.33, "c": 6.896}, "sites": [["Mg", "2a", 0, 0.1674, 0], ["Mg", "4b", 0.2496, 0.3337, 0.4996], ["Hg", "2a", 0, 0.833, 0.5028], ["Se", "2a", 0, 0.1767, 0.372], ["Se", "2a", 0, 0.8342, 0.8905], ["Se", "4b", 0.2425, 0.3378, 0.8718]], "relaxed_in": "r²SCAN+rVV10", "starting_structure": "a calculated one from the Alexandria database"}, "values": {"stable_charges": null, "transition_levels": null, "formation_energy_with_fermi_level_at_valence_band_top_eV": null, "formation_energy_with_fermi_level_in_mid_gap_eV": null}, "ground_state": {"method": "r²SCAN+rVV10", "program": "our DFT code", "energy_above_hull_meV_per_atom": 30, "magnetic_order": "none"}, "notes_on_the_results": {"notes": ["The band edges are HSE06's, by our DFT code, 2.6 eV apart. Aligned by the mean electrostatic potential, HSE06's valence-band top lies 0.31 eV below r²SCAN+rVV10's, and its conduction-band bottom 0.17 eV above r²SCAN+rVV10's, whose gap is 2.09 eV with the supercell's settings. These values leave out spin–orbit coupling, which narrows the ground state's gap by 0.10 eV. Unless it is said below, a deep level stays put while those edges move, so its depth changes by that edge's shift.", "The defect's levels aren't settled, since at a charge of +2 the whole cell rearranged. Started from the same rearrangement, the perfect supercell gains nothing that matters in PBEsol, so the rearrangement is the defect's own, and reaches too far for this cell.", "The study goes on without counting those runs of the defect, so none of the numbers below is settled. That leaves no calculated state at a charge of +2, though one there may be stable. It may lie far lower, so any formation energy below may be far too high, and any charge beyond those that were calculated is a guess. The states that are counted give no level in the gap.", "At a charge of 0, it has 4 Se at 2.60 Å, where Hg had 4 Se at 2.67 Å.", "Formation energy, not settled: −0.10 eV with the Fermi level in mid-gap (−0.10 eV at the valence-band top and −0.10 eV at the conduction-band bottom), under the conditions of growth that favour the defect most, with chemical potentials, counted from the elements at 0 K, of −2.44 eV for Mg and 0.00 eV for Hg, in equilibrium with solid HgSe from the Materials Project and solid MgSe from the Materials Project. Where the energy is below zero, the defect would form until it had moved the Fermi level. These energies put the crystal 30 meV per atom above its competing phases of other formulas, which is within the functional's error, so it is taken as level with them, which narrows the chemical potentials' range or fixes them.", "At a charge of +2 at least one starting structure didn't settle, or rearranged the whole cell, and is left out. Not every starting structure settled in the search for a distortion that traps a hole at a charge of 0, so a lower state at a charge of +1 may have been missed.", "These further numbers aren't settled. A state at a charge of +2 isn't counted, since the whole cell rearranged. If it is counted, then by r²SCAN+rVV10's own states, at +2 and 0, the uncounted state at a charge of +2 misses being stable by 0.69 eV."]}, "run_times": {"this_property": ["Our DFT code, r²SCAN single point, 2 runs (16 atoms): 12 s (24 k-points) and 42 s (96 k-points) on 4 vCPUs (AMD EPYC).", "Our DFT code, r²SCAN single point with band energies (16 atoms, 24 k-points, bands at 54 k-points): 20 s on 16 vCPUs (AMD EPYC).", "Our DFT code, r²SCAN single point with band energies, 2 runs (16 atoms): 24 s (24 k-points, bands at 9 k-points) and 34 s (54 k-points, bands at 4 k-points) on 4 vCPUs (AMD EPYC).", "Our DFT code, HSE06 single point with band energies (16 atoms, 36 k-points, bands at 1 k-point): 3.1 min on 16 vCPUs (AMD EPYC).", "Our DFT code, r²SCAN DFPT Γ-point phonons, permittivity and Born charges with their ground state (16 atoms, 36 k-points, further k-points of its own for the field's response): 2.1 min on 16 vCPUs (AMD EPYC).", "pydefect, finite-size charge corrections, 15 runs: 2 to 4 s each on 4 vCPUs (AMD EPYC), summing to 45 s.", "Its runs, timed or not, include those on the perfect crystal, and any on an element, but not those behind its hull of competing phases."]}}